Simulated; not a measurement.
{"series": "Crystals in P6_3/mmc with 2+6 Re and 4 X in the primitive cell: Hall coefficients", "what_changes": "the element X, and at times its site or the structure's type", "about": "These values are gathered from the members' own records, and the series may have further members that aren't given here. A pair of members is compared in the methods that have both. The methods disagree on it if two put it in opposite orders, each by more than any stated margin, and it's otherwise too close to tell if one is within that margin. Signs are counted likewise. A percentage is null where the mean size is within the margin. Agreement between methods doesn't show that they're right.", "quantities": [{"quantity": "the mean weak-field Hall coefficient at 295 K, for equal mean free paths, in 1e-10 m³/C", "methods_and_checks": ["Plane-wave PAW DFT, on perfect crystals at zero pressure, some of which may really be disordered, or stable only at another pressure or temperature. The main method is r²SCAN. Every method takes the main one's 0 K lattice. The transport is semiclassical, and the scattering isn't calculated: all states are assumed to have equal paths. The mean is a third of the Hall tensor's trace, and is negative for electrons. Our Hall coefficients missed their lab check, which was fixed beforehand for equal paths. In 15 nonmagnetic compounds at room temperature, two of them silicides and none an aluminide, the main method's differed from the measured ones by a median 59%, with one sign wrong, and 5 of 14 elements' signs were wrong too. For equal times the compounds' differed by 57%, with no sign wrong. With the phonons' own scattering they differed by 39%, with no sign wrong, in the 14 that gave a value. Most of the measurements are of films or were read off figures, and three doubtful ones were left out. Other studies of three of our worst misses, which we looked for only afterwards, differ from those used by up to tenfold and lie nearer to ours, so these figures may overstate our errors up to twofold."], "members": [{"member": "ScRe2 (P6_3/mmc)", "note": "In HSE06 the program warned of a possible lower state, with a gap or unpaired spins, though true metals can get that warning too. None was searched for. The mean Hall coefficient's sign depends on the scattering: r²SCAN's for equal paths is the opposite of that for equal times, and so may be wrong. In r²SCAN its bands' parts of the mean Hall coefficient for equal paths nearly cancel, so unequal scattering could change even its sign.", "r²SCAN": -0.546, "PBEsol": -0.596, "LAK": -0.889, "HSE06": -0.751, "r²SCAN with spin–orbit coupling": 0.652}, {"member": "YRe2 (P6_3/mmc)", "note": "In HSE06 the program warned of a possible lower state, with a gap or unpaired spins, though true metals can get that warning too. None was searched for. The mean Hall coefficient's sign depends on the scattering: r²SCAN's for equal paths is the opposite of that for equal times, and so may be wrong. In r²SCAN its bands' parts of the mean Hall coefficient for equal paths nearly cancel, so unequal scattering could change even its sign.", "r²SCAN": -1.1, "PBEsol": -1.37, "LAK": -1.25, "HSE06": -1.07, "r²SCAN with spin–orbit coupling": 0.463}, {"member": "ZrRe2 (P6_3/mmc)", "note": "In HSE06 the program warned of a possible lower state, with a gap or unpaired spins, though true metals can get that warning too. None was searched for. In r²SCAN its bands' parts of the mean Hall coefficient for equal paths nearly cancel, so unequal scattering could change even its sign.", "r²SCAN": 0.652, "PBEsol": 0.663, "LAK": 0.586, "HSE06": 0.63, "r²SCAN with spin–orbit coupling": -0.52}, {"member": "LuRe2 (P6_3/mmc)", "note": "In HSE06 the program warned of a possible lower state, with a gap or unpaired spins, though true metals can get that warning too. None was searched for. The mean Hall coefficient's sign depends on the scattering: r²SCAN's for equal paths is the opposite of that for equal times, and so may be wrong. In r²SCAN its bands' parts of the mean Hall coefficient for equal paths nearly cancel, so unequal scattering could change even its sign.", "r²SCAN": -0.556, "PBEsol": -0.761, "LAK": -0.8, "HSE06": -0.521, "r²SCAN with spin–orbit coupling": 0.557}, {"member": "HfRe2 (P6_3/mmc)", "note": "In HSE06 the program warned of a possible lower state, with a gap or unpaired spins, though true metals can get that warning too. None was searched for. In r²SCAN its bands' parts of the mean Hall coefficient for equal paths nearly cancel, so unequal scattering could change even its sign.", "r²SCAN": 0.764, "PBEsol": 0.816, "LAK": 0.597, "HSE06": 0.477, "r²SCAN with spin–orbit coupling": -0.058}], "agreement": {"margin": 0.05, "all methods": {"on_each_member's_sign": {"agree": 0, "disagree": 5}, "on_each_pair's_order": {"agree": 2, "disagree": 8}}, "PBEsol against r²SCAN": {"on_each_member's_sign": {"agree": 5, "disagree": 0}, "on_each_pair's_order": {"agree": 9, "disagree": 0, "too_close_to_tell": 1}, "mean_difference": -0.0924, "mean_absolute_difference_as_percent_of_the_mean_size": 16.3, "mean_absolute_difference_in_changes_between_members_as_percent_of_their_mean_size": 17.4}, "LAK against r²SCAN": {"on_each_member's_sign": {"agree": 5, "disagree": 0}, "on_each_pair's_order": {"agree": 8, "disagree": 0, "too_close_to_tell": 2}, "mean_difference": -0.194, "mean_absolute_difference_as_percent_of_the_mean_size": 26.8, "mean_absolute_difference_in_changes_between_members_as_percent_of_their_mean_size": 13.1}, "HSE06 against r²SCAN": {"on_each_member's_sign": {"agree": 5, "disagree": 0}, "on_each_pair's_order": {"agree": 8, "disagree": 1, "too_close_to_tell": 1}, "mean_difference": -0.0898, "mean_absolute_difference_as_percent_of_the_mean_size": 16.0, "mean_absolute_difference_in_changes_between_members_as_percent_of_their_mean_size": 17.8}, "r²SCAN with spin–orbit coupling against r²SCAN": {"on_each_member's_sign": {"agree": 0, "disagree": 5}, "on_each_pair's_order": {"agree": 3, "disagree": 6, "too_close_to_tell": 1}, "mean_difference": 0.376, "mean_absolute_difference_as_percent_of_the_mean_size": 162.2, "mean_absolute_difference_in_changes_between_members_as_percent_of_their_mean_size": 151.7}}}, {"quantity": "the mean weak-field Hall coefficient at 295 K, for equal relaxation times, in 1e-10 m³/C", "methods_and_checks": ["Plane-wave PAW DFT, on perfect crystals at zero pressure, some of which may really be disordered, or stable only at another pressure or temperature. The main method is r²SCAN. Every method takes the main one's 0 K lattice. The transport is semiclassical, and the scattering isn't calculated: all states are assumed to have equal times. The mean is a third of the Hall tensor's trace, and is negative for electrons. Our Hall coefficients missed their lab check, which was fixed beforehand for equal paths. In 15 nonmagnetic compounds at room temperature, two of them silicides and none an aluminide, the main method's differed from the measured ones by a median 59%, with one sign wrong, and 5 of 14 elements' signs were wrong too. For equal times the compounds' differed by 57%, with no sign wrong. With the phonons' own scattering they differed by 39%, with no sign wrong, in the 14 that gave a value. Most of the measurements are of films or were read off figures, and three doubtful ones were left out. Other studies of three of our worst misses, which we looked for only afterwards, differ from those used by up to tenfold and lie nearer to ours, so these figures may overstate our errors up to twofold."], "members": [{"member": "ScRe2 (P6_3/mmc)", "note": "In HSE06 the program warned of a possible lower state, with a gap or unpaired spins, though true metals can get that warning too. None was searched for. The mean Hall coefficient's sign depends on the scattering: r²SCAN's for equal paths is the opposite of that for equal times, and so may be wrong. In r²SCAN its bands' parts of the mean Hall coefficient for equal paths nearly cancel, so unequal scattering could change even its sign.", "r²SCAN": 1.56, "PBEsol": 1.78, "LAK": 1.09, "HSE06": 1.16, "r²SCAN with spin–orbit coupling": 3.11}, {"member": "YRe2 (P6_3/mmc)", "note": "In HSE06 the program warned of a possible lower state, with a gap or unpaired spins, though true metals can get that warning too. None was searched for. The mean Hall coefficient's sign depends on the scattering: r²SCAN's for equal paths is the opposite of that for equal times, and so may be wrong. In r²SCAN its bands' parts of the mean Hall coefficient for equal paths nearly cancel, so unequal scattering could change even its sign.", "r²SCAN": 2.3, "PBEsol": 2.4, "LAK": 1.84, "HSE06": 1.72, "r²SCAN with spin–orbit coupling": 3.68}, {"member": "ZrRe2 (P6_3/mmc)", "note": "In HSE06 the program warned of a possible lower state, with a gap or unpaired spins, though true metals can get that warning too. None was searched for. In r²SCAN its bands' parts of the mean Hall coefficient for equal paths nearly cancel, so unequal scattering could change even its sign.", "r²SCAN": 0.538, "PBEsol": 0.429, "LAK": 0.653, "HSE06": 0.935, "r²SCAN with spin–orbit coupling": 0.029}, {"member": "LuRe2 (P6_3/mmc)", "note": "In HSE06 the program warned of a possible lower state, with a gap or unpaired spins, though true metals can get that warning too. None was searched for. The mean Hall coefficient's sign depends on the scattering: r²SCAN's for equal paths is the opposite of that for equal times, and so may be wrong. In r²SCAN its bands' parts of the mean Hall coefficient for equal paths nearly cancel, so unequal scattering could change even its sign.", "r²SCAN": 2.12, "PBEsol": 2.29, "LAK": 1.52, "HSE06": 1.63, "r²SCAN with spin–orbit coupling": 3.49}, {"member": "HfRe2 (P6_3/mmc)", "note": "In HSE06 the program warned of a possible lower state, with a gap or unpaired spins, though true metals can get that warning too. None was searched for. In r²SCAN its bands' parts of the mean Hall coefficient for equal paths nearly cancel, so unequal scattering could change even its sign.", "r²SCAN": 0.706, "PBEsol": 0.682, "LAK": 0.847, "HSE06": 0.924, "r²SCAN with spin–orbit coupling": 0.529}], "agreement": {"margin": 0.05, "all methods": {"on_each_member's_sign": {"agree": 4, "disagree": 0, "too_close_to_tell": 1}, "on_each_pair's_order": {"agree": 9, "disagree": 0, "too_close_to_tell": 1}}, "PBEsol against r²SCAN": {"on_each_member's_sign": {"agree": 5, "disagree": 0}, "on_each_pair's_order": {"agree": 10, "disagree": 0}, "mean_difference": 0.0714, "mean_absolute_difference_as_percent_of_the_mean_size": 8.6, "mean_absolute_difference_in_changes_between_members_as_percent_of_their_mean_size": 17.3}, "LAK against r²SCAN": {"on_each_member's_sign": {"agree": 5, "disagree": 0}, "on_each_pair's_order": {"agree": 10, "disagree": 0}, "mean_difference": -0.255, "mean_absolute_difference_as_percent_of_the_mean_size": 24.7, "mean_absolute_difference_in_changes_between_members_as_percent_of_their_mean_size": 41.9}, "HSE06 against r²SCAN": {"on_each_member's_sign": {"agree": 5, "disagree": 0}, "on_each_pair's_order": {"agree": 9, "disagree": 0, "too_close_to_tell": 1}, "mean_difference": -0.171, "mean_absolute_difference_as_percent_of_the_mean_size": 28.9, "mean_absolute_difference_in_changes_between_members_as_percent_of_their_mean_size": 53.9}, "r²SCAN with spin–orbit coupling against r²SCAN": {"on_each_member's_sign": {"agree": 4, "disagree": 0, "too_close_to_tell": 1}, "on_each_pair's_order": {"agree": 10, "disagree": 0}, "mean_difference": 0.723, "mean_absolute_difference_as_percent_of_the_mean_size": 69.0, "mean_absolute_difference_in_changes_between_members_as_percent_of_their_mean_size": 114.9}}}, {"quantity": "the transverse magnetoresistance at 295 K, in 10 T and for a path of 10 nm, in %", "methods_and_checks": ["Plane-wave PAW DFT, on perfect crystals at zero pressure, some of which may really be disordered, or stable only at another pressure or temperature. The main method is r²SCAN. Every method takes the main one's 0 K lattice. The transport is semiclassical, and the scattering isn't calculated: all states are assumed to have equal paths. It's a mean over three axes at right angles, and has no lab check."], "members": [{"member": "ScRe2 (P6_3/mmc)", "note": "In HSE06 the program warned of a possible lower state, with a gap or unpaired spins, though true metals can get that warning too. None was searched for.", "r²SCAN": 1.7, "PBEsol": 1.9, "LAK": 1.5, "HSE06": 1.3, "r²SCAN with spin–orbit coupling": 1.3}, {"member": "YRe2 (P6_3/mmc)", "note": "In HSE06 the program warned of a possible lower state, with a gap or unpaired spins, though true metals can get that warning too. None was searched for.", "r²SCAN": 2.2, "PBEsol": 2.3, "LAK": 2.0, "HSE06": 1.9, "r²SCAN with spin–orbit coupling": 1.6}, {"member": "ZrRe2 (P6_3/mmc)", "note": "In HSE06 the program warned of a possible lower state, with a gap or unpaired spins, though true metals can get that warning too. None was searched for.", "r²SCAN": 0.95, "PBEsol": 1.1, "LAK": 0.94, "HSE06": 0.96, "r²SCAN with spin–orbit coupling": 1.1}, {"member": "LuRe2 (P6_3/mmc)", "note": "In HSE06 the program warned of a possible lower state, with a gap or unpaired spins, though true metals can get that warning too. None was searched for.", "r²SCAN": 1.9, "PBEsol": 2.1, "LAK": 1.7, "HSE06": 1.6, "r²SCAN with spin–orbit coupling": 1.4}, {"member": "HfRe2 (P6_3/mmc)", "note": "In HSE06 the program warned of a possible lower state, with a gap or unpaired spins, though true metals can get that warning too. None was searched for.", "r²SCAN": 0.93, "PBEsol": 0.97, "LAK": 1.0, "HSE06": 1.0, "r²SCAN with spin–orbit coupling": 1.1}], "agreement": {"margin": 0.01, "all methods": {"on_each_member's_sign": {"agree": 5, "disagree": 0}, "on_each_pair's_order": {"agree": 9, "disagree": 1}}, "PBEsol against r²SCAN": {"on_each_member's_sign": {"agree": 5, "disagree": 0}, "on_each_pair's_order": {"agree": 10, "disagree": 0}, "mean_difference": 0.138, "mean_absolute_difference_as_percent_of_the_mean_size": 9.0, "mean_absolute_difference_in_changes_between_members_as_percent_of_their_mean_size": 12.0}, "LAK against r²SCAN": {"on_each_member's_sign": {"agree": 5, "disagree": 0}, "on_each_pair's_order": {"agree": 9, "disagree": 1}, "mean_difference": -0.108, "mean_absolute_difference_as_percent_of_the_mean_size": 8.9, "mean_absolute_difference_in_changes_between_members_as_percent_of_their_mean_size": 20.9}, "HSE06 against r²SCAN": {"on_each_member's_sign": {"agree": 5, "disagree": 0}, "on_each_pair's_order": {"agree": 9, "disagree": 1}, "mean_difference": -0.184, "mean_absolute_difference_as_percent_of_the_mean_size": 14.1, "mean_absolute_difference_in_changes_between_members_as_percent_of_their_mean_size": 35.8}, "r²SCAN with spin–orbit coupling against r²SCAN": {"on_each_member's_sign": {"agree": 5, "disagree": 0}, "on_each_pair's_order": {"agree": 9, "disagree": 0, "too_close_to_tell": 1}, "mean_difference": -0.236, "mean_absolute_difference_as_percent_of_the_mean_size": 23.7, "mean_absolute_difference_in_changes_between_members_as_percent_of_their_mean_size": 62.8}}}]}